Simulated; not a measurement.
{"formula": "Ag3InGa2Se6", "space_group": "I-4", "property": "point defect", "of": {"defect": "Se vacancy", "site": ["Se", "8g", 0.229, 0.2606, 0.1204]}, "method": {"name": "r²SCAN+rVV10 supercell at one k-point, searched from several starting structures in PBEsol, corrected for its size, and set against HSE06's band edges", "program": "VASP 6.6.1, with our DFT code for the band edges and the permittivity, and pydefect 0.10.1 for the correction", "known_error": "Seven anion vacancies' levels were 0.6 eV from measured ones on average; formation energies were 0.5 eV off for Schottky and Frenkel pairs, nearly all in halides, and a like calculation of neutral oxygen vacancies was 0.8 eV off."}, "notes": ["Charges from +2 to −2 were calculated, in a supercell of 96 atoms whose images lie 12.1 Å apart. There, at one mean-value k-point, away from Γ, VASP relaxed 15 defect structures with PBEsol, and then, with r²SCAN+rVV10, the best at each charge that the defect held. A relaxation stops, often at its first step in the second functional, once it is predicted to gain under 4 meV more in the first or 8 meV in the second, and that gain is counted. One that runs out of steps may have up to 50 meV left. The size correction (after Kumagai and Oba) uses a static permittivity taken as 10.7 to 10.8 by axis. In our DFT code's perturbation theory with r²SCAN a polar vibration is too near zero in frequency to fix the permittivity, and that vibration is taken as real and very soft. Of three sites it is on the one that is lowest at a charge of +2, by 0.06 and 0.07 eV in PBEsol. Its other charges were started only there, and on another site its levels may differ.", "The remaining notes are on the crystal's structure and ground state.", "r²SCAN+rVV10 puts Cu's and Ag's filled d levels too high, so such a compound's gap is typically 0.6 to 1.1 eV too narrow, and can close."], "caution": "Some of these results are doubtful; see the notes after them.", "structure": {"cell": {"a": 6.027, "c": 33.686}, "sites": [["Ag", "2a", 0, 0, 0], ["Ag", "2c", 0, 0.5, 0.25], ["Ag", "4e", 0, 0, 0.3364], ["Ag", "4f", 0, 0.5, 0.5798], ["In", "4e", 0, 0, 0.166], ["Ga", "2b", 0, 0, 0.5], ["Ga", "2d", 0, 0.5, 0.75], ["Ga", "4f", 0, 0.5, 0.0804], ["Se", "8g", 0.2189, 0.2512, 0.46], ["Se", "8g", 0.229, 0.2606, 0.1204], ["Se", "8g", 0.2341, 0.2666, 0.7904]], "relaxed_in": "r²SCAN+rVV10", "starting_structure": "a calculated one from the Materials Project"}, "values": {"host_band_gap_eV": 1.26, "stable_charges": [2, 0, -1], "further_charges_may_be_stable": true, "transition_levels": [{"charges": "+2/0", "above_valence_band_eV": 0.17, "below_conduction_band_eV": 1.09}, {"charges": "0/-1", "above_valence_band_eV": 1.21, "below_conduction_band_eV": 0.06}], "formation_energy_with_fermi_level_at_valence_band_top_eV": {"+2": 1.21, "0": 1.55, "-1": 2.76, "-2": 4.32}, "formation_energy_with_fermi_level_in_mid_gap_eV": 1.55, "growth_for_these_energies": {"favours_the_defect": "most", "chemical_potentials_from_elements_at_0_K_eV": {"Se": -0.58}, "in_equilibrium_with": ["elemental Ag", "solid AgGaSe₂ from the Materials Project", "solid AgInSe₂ from the Materials Project", "solid InGaSe₃ from the Materials Project"]}, "opposite_growth": {"chemical_potentials_from_elements_at_0_K_eV": {"Se": 0.0}, "in_equilibrium_with": ["elemental Se"], "adds_to_formation_energy_eV": 0.58}, "unpaired_electrons": {"+2": 0, "0": 0, "-1": 1}}, "ground_state": {"method": "r²SCAN+rVV10", "program": "our DFT code", "energy_above_hull_meV_per_atom": 1, "magnetic_order": "none"}, "notes_on_the_results": {"notes": ["Aligned by the mean electrostatic potential, HSE06's valence-band top lies 0.35 eV below r²SCAN+rVV10's, and its conduction-band bottom 0.26 eV above r²SCAN+rVV10's, whose gap is 0.66 eV with the supercell's settings. Unless it is said below, a deep level stays put while those edges move, so its depth changes by that edge's shift.", "The level (+2/0) takes more than one electron at once, and there the charge +1 lies at most 0.17 eV higher (which is what a free hole adds to the charge of 0), so the size of any negative U isn't known.", "At a charge of +2, one In atom nearby moves 1.0 Å away from the site, and then has 3 Se at 2.52 to 2.56 Å and 1 Ag at 3.06 Å. At a charge of 0, one Ag atom nearby moves 1.1 Å towards the site, and then has 1 Ag at 2.75 Å, 1 Ga at 2.84 Å, 3 Se at 2.84 to 2.99 Å and 1 In at 2.90 Å, while one other Ag atom moves 0.9 Å towards the site. At a charge of −1, with one unpaired electron and 45% of the atoms' spin on one Ga, one In and one Se, one Ag atom nearby moves 1.0 Å towards the site, and then has 1 Ag at 2.73 Å, 3 Se at 2.80 to 2.99 Å, 1 Ga at 2.84 Å and 1 In at 2.92 Å, while one other Ag atom moves 1.0 Å towards the site.", "At a charge of −2 it or the atoms near it can rearrange, but the best such structure that was found misses being stable by 0.30 eV where it comes nearest: one Ag atom nearby moves 1.2 Å towards the site, and then has 1 Ga at 2.61 Å, 1 Ag at 2.82 Å, 1 In at 2.90 Å and 3 Se at 2.91 to 3.03 Å, while one other Ag atom moves 0.6 Å towards the site.", "These energies put the crystal 1 meV per atom above its competing phases of other formulas, which is within the functional's error, so it is taken as level with them, which narrows the chemical potentials' range or fixes them.", "That near the valence-band top, and at so high a charge, (+2/0) may not lie in the gap at all, given the error of the correction for the cell's size.", "The level (+2/0) lies inside r²SCAN's own valence band, and would leave the gap if it moved with that edge to HSE06's. The level (0/−1) lies inside r²SCAN's own conduction band, and would leave the gap if it moved with that edge to HSE06's. The level (0/−1) lies so near the conduction-band bottom that the charge −1 may not be stable. Only the nearest neighbours are listed, so longer bonds may be left out."]}, "run_times": {"this_property": ["Our DFT code, r²SCAN single point, 2 runs (24 atoms): 25 s (25 k-points) and 48 s (72 k-points) on 4 vCPUs (Intel Xeon 6975P-C).", "Our DFT code, r²SCAN single point with band energies (24 atoms, 49 k-points, bands at 44 k-points): 1.7 min on 4 vCPUs (Intel Xeon 6975P-C).", "Our DFT code, r²SCAN single point with band energies (24 atoms, 49 k-points, bands at 3 k-points): 24 s on 16 vCPUs (AMD EPYC).", "Our DFT code, HSE06 single point with band energies (24 atoms, 25 k-points, bands at 1 k-point): 6.4 min on 32 vCPUs (AMD EPYC).", "Our DFT code, r²SCAN single point with band energies (24 atoms, 49 k-points, bands at 4 k-points): 68 s on 4 vCPUs (Intel Xeon 6975P-C).", "Our DFT code, r²SCAN DFPT Γ-point phonons, permittivity and Born charges with their ground state (24 atoms, 72 k-points, further k-points of its own for the field's response): 6.0 min on 16 vCPUs (AMD EPYC).", "pydefect, finite-size charge corrections, 17 runs: 2 to 4 s each on 4 vCPUs (AMD EPYC), summing to 50 s.", "Its runs, timed or not, include those on the perfect crystal, and any on an element, but not those behind its hull of competing phases."]}}